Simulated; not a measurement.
{"formula": "Ba3ZnRu2O9", "space_group": "P6_3/mmc", "property": "magnetic ground state among collinear orders", "method": {"name": "r²SCAN", "program": "dft", "known_error": "On insulators without a U in our tests, it told rightly whether a magnet has a net moment or is an antiferromagnet in 124 of 135, missed measured ordered moments by 0.4 μB on average, and gave an order to 9 of 22 that really have none. Its competing phases and elements may have used any of our builds. Put on one zero, their energies agreed within 0.13 meV per atom in nine of ten, but about one magnetic run in fifty ended in another state."}, "notes": ["The moments are spins alone, and a site's is that within a sphere whose radius is about 0.4 of its atom's shortest bond. That holds only a third to three quarters of a 4d or 5d ion's spin.", "A label such as O2 counts that element's sites, in the structure's order."], "caution": "Some of these results are doubtful; see the notes after them.", "structure": {"cell": {"a": 5.779, "c": 14.187}, "sites": [["Ba", "2b", 0, 0, 0.25], ["Ba", "4f", "1/3", "2/3", 0.0898], ["Zn", "2a", 0, 0, 0], ["Ru", "4f", "1/3", "2/3", 0.654], ["O", "6h", 0.5164, 0.0328, 0.25], ["O", "12k", 0.1716, 0.3432, 0.5838]], "relaxed_in": "r²SCAN", "starting_structure": "a calculated one from the Materials Project"}, "values": {"magnetic_order": "antiferromagnetic", "kind_of_order_is_decided_in_this_method": true, "net_moment_μB_per_formula_unit": 0.0, "site_moments_μB": {"Ru": [1.41, -1.41], "O2": [0.2, -0.2]}, "list_of_orders_from_another_structure_or_filling": [{"order": "spins opposed in all of the Ru–Ru pairs at 2.46 Å and 2/3 at 5.61 Å", "energy_meV_per_magnetic_atom": -118}, {"order": "the ground state's order (spins opposed in all of the Ru–Ru pairs at 2.46 Å and all at 5.61 Å)", "energy_meV_per_magnetic_atom": -117}, {"order": "spins opposed in all of the Ru–Ru pairs at 2.46 Å and 1/3 at 5.61 Å", "energy_meV_per_magnetic_atom": -112}, {"order": "spins opposed in all of the Ru–Ru pairs at 2.46 Å and none at 5.61 Å", "energy_meV_per_magnetic_atom": -98}, {"order": "parallel spins (1.0 μB on Ru)", "energy_meV_per_magnetic_atom": 0}]}, "measured": ["Measurements find no magnetic order, down to 0.037 K (quoted by Trebst, arXiv:1701.07056, 2017)."], "ground_state": {"method": "r²SCAN", "program": "dft", "energy_above_hull_meV_per_atom": 0}, "notes_on_the_results": {"notes": ["By their coarse meshes of k-points, the list's energies can be several meV off.", "The runs in the list of orders had another structure, spin state or filling of the orbitals than the ground state, so their energies don't measure the coupling of its spins.", "Spins are opposed in all of the Ru–Ru pairs at 2.72 Å. The spins form alternating (001) layers, 2.7 to 4.4 Å apart.", "This is the lowest state found from 11 collinear starts. The list's distances and energies, per Ru, are from rougher runs with fewer k-points, on the structure to which parallel spins first relaxed. With the two compared states relaxed and with the full k-points, this state lies 83 meV per Ru below parallel spins. The order that is lowest in the list was relaxed too, and ended clearly higher. The list leaves out further states, from −55 up.", "Parallel spins gain 176 meV per Ru when they are relaxed from the opposed order's symmetrised structure, with the net moment held at 12 μB in the primitive cell, instead of the 8.0 that they had reached freely. That shifts atoms by up to 0.11 Å, and the gain includes any tilts or other moves that come with it. The comparison of the orders is with that state.", "Without a U, the gap in r²SCAN of a compound with moments on an open d shell can be several times too narrow.", "The ground state leaves out spin–orbit coupling, which is strong on Ru, and can change or remove the moments, and with them the order and any gap."]}}